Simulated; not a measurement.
{"formula": "BaRhOF4", "space_group": "Pbcm", "property": "electronic permittivity and Born charges", "method": {"name": "HSE06 perturbation theory, with the ions held, on the structure from r²SCAN, in its magnetic order", "program": "dft", "known_error": "In our tests of HSE06 on 15 magnetic insulators, beside four in which it gave no value or didn't finish, the electronic permittivity was typically 6% from the measured one, and no crystal's mean error was much over 10%, except in two compounds of Eu, whose values were 20 and 51% too high, but no tested crystal had a moment on a 4d or 5d metal."}, "notes": ["HSE06, or a U, can also open a gap in a crystal that is really a metal, and an insulator's response then doesn't apply to it.", "The indices and the reflectance, at normal incidence, hold well below the gap and above the vibrations, and the polarisability is by Clausius and Mossotti's relation. A single permittivity is a mean over directions, and the single index and the reflectance follow from the mean electronic permittivity. The principal indices are listed lowest first, and the birefringence is their spread.", "Tensors have x along a and y in the plane of a and b, and a Born tensor is that of the atom at its site's listed position, with a row for each direction of the field. An element's sites are numbered in the structure's order.", "The structure's stability wasn't tested in HSE06.", "The remaining notes are on the crystal's structure and ground state.", "Without a U, r²SCAN can turn an insulating oxide or halide with moments into a metal.", "r²SCAN can give a metal moments that are too large, or that the real one lacks, and can choose the wrong order."], "caution": "Some of these results are doubtful; see the notes after them.", "structure": {"cell": {"a": 5.227, "b": 13.775, "c": 5.483}, "sites": [["Ba", "4d", 0.236, 0.0928, 0.25], ["Rh", "4d", 0.1946, 0.8242, 0.25], ["O", "4c", 0.9574, 0.25, 0], ["F", "4d", 0.1095, 0.4112, 0.25], ["F", "4d", 0.4852, 0.2548, 0.25], ["F", "8e", 0.3248, 0.5806, 0.5059]], "relaxed_in": "r²SCAN", "starting_structure": "a guess, made by putting other elements into another crystal's structure, and relaxing or resizing it with learned potentials"}, "values": {"electronic_permittivity": 14.2, "refractive_index": 3.77, "principal_refractive_indices": [1.681, 1.816, 6.039], "birefringence": 4.358, "reflectance_below_the_gap": 0.337, "electronic_polarisability_Å3_per_formula_unit": 19.2, "electronic_permittivity_tensor": [[2.83, 0, 0], [0, 3.3, 0], [0, 0, 36.5]], "born_charges_e": [{"site": "Ba", "mean": 2.7, "tensor": [[2.86, 0.06, 0], [0.09, 3.07, 0], [0, 0, 2.18]]}, {"site": "Rh", "mean": 6.09, "tensor": [[2.5, 0.02, 0], [0.03, 3.04, 0], [0, 0, 12.72]]}, {"site": "O", "mean": -5.16, "tensor": [[-0.66, 0, 0], [0, -0.85, 0.06], [0, -20.79, -13.98]]}, {"site": "F1", "mean": -0.74, "tensor": [[-1.24, -0.46, 0], [-0.64, -1.21, 0], [0, 0, 0.22]]}, {"site": "F2", "mean": -1.16, "tensor": [[-1.54, -0.71, 0], [-0.49, -0.78, 0], [0, 0, -1.15]]}, {"site": "F3", "mean": -0.86, "tensor": [[-0.96, 0.25, 0.36], [0.4, -1.63, -0.58], [-0.79, -0.34, 0.01]]}]}, "ground_state": {"method": "r²SCAN", "program": "dft", "energy_above_hull_meV_per_atom": 0, "magnetic_order": "ferromagnetic", "kind_of_order_is_decided_in_this_method": false}, "notes_on_the_results": {"notes": ["Those differ slightly, which adds to the error of any difference between the runs, and can by itself fail a check.", "The field's first k-mesh was too coarse, so HSE06's response is from a finer one.", "The crystal has no gap in r²SCAN, and a separate run found one of 0.77 eV in HSE06. That gap is from a start with the d or f orbitals filled another way, which ends 2 meV per atom below the usual start, with no atom moved. A run from such a start needn't keep the magnetic order.", "The response's own runs had only the usual start, so they may be in a higher state than the one that has that gap.", "Where the gap without exact exchange is narrow or closed, as it is here, HSE06's electronic permittivity can be far off.", "In HSE06, a Born tensor on O differs from its transpose by over 8 e, as in very few of our runs. So the electrons may be near an instability, and these values far off.", "The remaining notes are on the crystal's structure and ground state.", "The magnetic order is undecided, since the lowest states are too close to rank with confidence.", "The ground state's Fermi level lies about 1.1 eV below a gap of about 1.1 eV, with 4 holes between them for every 28 atoms.", "The ground state leaves out spin–orbit coupling, which is strong on Rh, and can change or remove the moments, and with them the order and any gap."]}, "run_times": {"this_property": ["HSE06 single point (28 atoms, 24 k-points, spin-polarised): 2.9 min on 16 vCPUs (Intel Xeon).", "HSE06 DFPT permittivity and Born charges with their ground state (28 atoms, 24 k-points, spin-polarised): 87 min on 32 vCPUs (Intel Xeon).", "PBEsol+U single point, 6 runs (28 atoms, 36 k-points, spin-polarised): 37 to 64 s each on 4 vCPUs (Intel Xeon), summing to 4.9 min.", "PBEsol+U single point (28 atoms, 240 k-points, spin-polarised): 52 s on 16 vCPUs (Intel Xeon).", "PBEsol+U search for the lowest filling of the orbitals (28 atoms, 8 k-points, spin-polarised, light settings): 5.8 min on 4 vCPUs (Intel Xeon).", "PBEsol+U single point with band energies, 2 runs (28 atoms, 240 k-points, spin-polarised): 81 s (bands at 124 k-points) and 2.1 min (bands at 16 k-points) on 16 vCPUs (Intel Xeon).", "HSE06 DFPT permittivity and Born charges with their ground state (28 atoms, 96 k-points, further k-points of its own for the field's response, spin-polarised): 4.3 h on 32 vCPUs (Intel Xeon).", "Together these used 186 vCPU-hours."]}}